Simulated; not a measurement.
{"case": "P in place of Si at the interface of C49-TiSi₂(131) on Si(111)", "method": "The results below are calculated by density functional theory, and not measured. Each follows the name of its functional. The learned potential PET-MAD relaxed 312 starting structures. From its lowest and displacements of the best, r²SCAN in our DFT code (PAW, 500 eV, Gaussian smearing of 0.1 eV) relaxed 26 to 0.02 eV/Å on a shifted 3×2 k-mesh, and gave the listed sites' values on 6×4. The slab has a dipole correction. Its two ends are held, at the distance that PET-MAD's relaxation or else the clean cell gave, unless r²SCAN's stress across it was over 0.3 GPa and so reset that. HSE06, also in our DFT code, ran on the whole cell at r²SCAN's structures. Its value is its difference from r²SCAN on 4×3, added to r²SCAN's. Taking that on 3×2 instead moves the energies and shifts that are given by up to 0.01 eV. For 4 of HSE06's sites our DFT code warned that a state with a gap or unpaired electrons might lie lower, which wasn't pursued. Band edges are the bulk crystal's in the same functional, placed in the cell by the potential at its atoms. For the lower density, only each region's lowest site, and any undistorted rival of a distorted one, were relaxed again by r²SCAN in a wider cell, with spin where they had it and values on 3×3. The meshes leave a change of under about 0.03 eV between the densities unresolved. A site has spin only where a moment is given. Nothing has spin–orbit coupling.", "check_against_measurements": "This method failed its check against measurements: r²SCAN missed 14 segregation and partition energies at silicides and germanides by 0.46 eV (root mean square), against 0.28 eV for guessing zero, though nearly all of those rest on one study each and about half weren't at equilibrium. Its shifts at the lowest site missed 22 measured changes in the effective barrier, mostly at unknown densities of dopant, by 0.26 eV, against 0.29 eV for guessing no change, and had the right sign for only 11 of the 15 that were 0.1 eV or more. No measurement tested the segregation energy from the semiconductor's interior, which site is lowest, the barriers themselves, or any value in HSE06 or at the lower density.", "numerical_checks": "In 24 cases at contacts, r²SCAN single points in VASP came within 0.08 eV of our DFT code's for one segregation energy each and any shift, and a finer k-mesh moved those by up to 0.04 eV. A longer search found no lower site for that energy but for a form of Se in Si that only a dense sheet can take. A slab thinner by a fifth moved four dopants' energies at one contact by up to 0.07 eV from the semiconductor's interior and 0.13 eV from the metal's.", "limits": "This is one ordered interface at 0 K, with one dopant atom in each cell. It has no steps, dislocations, vacancies, clusters or second phases, which can dominate a real sample, and nothing tests whether so much of the dopant would dissolve.", "interface": "Calculated figures here are r²SCAN's, unless another method is named. C49-TiSi₂ (space group Cmcm, with a = 3.53, b = 13.52 and c = 3.57 Å before straining) is laid with its (131) face on Si(111), and its [1 −1 2] direction along the semiconductor's [1 0 −1]. The semiconductor has r²SCAN's own lattice, and the contact is strained to fit it, by −1.8% along that direction and +1.1% across it, with a shear strain of 1.5%. This orientation was picked because it fits a small cell, and needn't be the one in which a real film grows. The Si ends in a plane of 6 Si. The next plane has 8 Si and 4 Ti, and the one over it 8 Si and 4 Ti. The bonds from the semiconductor to the contact, up to 1.2 times the sum of the covalent radii, are 4 Si–Ti of 2.55 to 3.00 Å and 4 Si–Si of 2.40 to 2.53 Å. The slab has 29 Å of the semiconductor under 16 Å of the contact. The contact's far face is held on the strained crystal's sites, and is bare. Hydrogen closes every bond of the semiconductor's far face. The learned potential PET-MAD searched over where each crystal ends and how the two lie, with single atoms of Ti and Si added or removed, and r²SCAN relaxed 10 of its lowest structures. The lowest of those was taken. Short anneals with that potential then found no lower arrangement of the same atoms. The search may have missed a lower structure, and kept only abrupt ones, so any mixing or further reaction of the two crystals is left out. The structure wasn't compared with a measured one.", "definitions": "The segregation energy is that of the cell with P on the lowest site found at the interface, less that with it on the lowest found in one side's interior, both in place of Si. It is negative where the dopant prefers the interface, which reaches from about 4.7 Å under the boundary to 4.5 Å over it. The boundary is the height at which Si, below, meets C49-TiSi₂. The energies in sites count from that lowest site at the interface. Every cell is neutral and has one dopant, so in an interior too the dopants form a sheet. Its carriers can pass to the other side, 1 to 2 nm away, so that reference isn't a bulk crystal's at a set Fermi level. The shift is the doped cell's barrier for electrons less the clean cell's, from the electrostatic potential at the deep atoms of each side, so that it includes any band bending in the first 1 to 2 nm. The barrier for holes changes by as much the other way. A barrier lies between the Fermi level and a band edge of bulk Si, and is negative where the Fermi level is in that band. P was also tried in place of Ti or as an interstitial, with DFT only where the potential put that near the lowest. Sites that replace different atoms are compared at the chemical potentials that the crystals Si and TiSi₂ set.", "warnings": ["Some of these results are doubtful; see the notes after them."], "dopant_density_in_1e14_per_cm2": 1.3, "segregation_energy_eV": {"from the interior of Si": {"r2SCAN": -1.23, "HSE06": -1.3}, "from the interior of C49-TiSi₂": {"r2SCAN": -0.93, "HSE06": -0.97}}, "electron_barrier_shift_eV": {"r2SCAN": -0.17, "HSE06": -0.22}, "lowest_site_at_the_interface": {"relaxed_in": "r2SCAN", "place": "the first atomic layer of Si", "sort": "in place of Si", "height_over_the_boundary_A": -1.3, "neighbours": "3 Si at 2.32 to 2.33 Å and 1 Ti at 2.53 Å", "replaces_atom": 122}, "partition_energy_eV": {"inside C49-TiSi₂ less inside Si": {"r2SCAN": -0.31, "HSE06": -0.32}}, "barriers_eV": {"r2SCAN": {"clean": {"for electrons": 0.68, "for holes": 0.1}, "doped": {"for electrons": 0.51, "for holes": 0.27}}, "HSE06": {"clean": {"for electrons": 0.89, "for holes": 0.26}, "doped": {"for electrons": 0.67, "for holes": 0.48}}}, "at_a_lower_density_in_r2SCAN": {"dopant_density_in_1e14_per_cm2": 0.65, "segregation_energy_eV": {"from the interior of Si": -1.11, "from the interior of C49-TiSi₂": -0.96}, "electron_barrier_shift_eV": -0.07, "neighbours_at_the_interface": "3 Si at 2.32 Å and 1 Ti at 2.53 Å"}, "sites": [{"relaxed_in": "r2SCAN", "place": "the interior of Si", "sort": "in place of Si", "height_over_the_boundary_A": -13.8, "neighbours": "4 Si at 2.34 to 2.36 Å", "replaces_atom": 89, "counts_as_the_interface": false, "energy_eV": {"r2SCAN": 1.23, "HSE06": 1.3}, "raises_the_upper_ends_levels_against_the_lowers_by_eV": {"r2SCAN": 0.72}}, {"relaxed_in": "r2SCAN", "place": "the sixth atomic layer of Si", "sort": "in place of Si", "height_over_the_boundary_A": -8.4, "neighbours": "4 Si at 2.33 to 2.36 Å", "replaces_atom": 92, "counts_as_the_interface": false, "energy_eV": {"r2SCAN": 1.01}, "raises_the_upper_ends_levels_against_the_lowers_by_eV": {"r2SCAN": 0.69}}, {"relaxed_in": "r2SCAN", "place": "the third atomic layer of Si", "sort": "in place of Si", "height_over_the_boundary_A": -4.4, "neighbours": "4 Si at 2.34 to 2.35 Å", "replaces_atom": 120, "counts_as_the_interface": true, "energy_eV": {"r2SCAN": 0.6, "HSE06": 0.57}, "electron_barrier_shift_eV": {"r2SCAN": -0.52, "HSE06": -0.63}}, {"relaxed_in": "r2SCAN", "place": "the first atomic layer of Si", "sort": "in place of Si", "height_over_the_boundary_A": -1.3, "neighbours": "3 Si at 2.32 to 2.33 Å and 1 Ti at 2.53 Å", "replaces_atom": 122, "counts_as_the_interface": true, "energy_eV": {"r2SCAN": 0.0, "HSE06": 0.0}, "electron_barrier_shift_eV": {"r2SCAN": -0.17, "HSE06": -0.22}}, {"relaxed_in": "r2SCAN", "place": "the first atomic layer of Si", "sort": "in place of Si", "height_over_the_boundary_A": -1.2, "neighbours": "3 Si at 2.32 to 2.37 Å and 1 Ti at 2.64 Å", "replaces_atom": 126, "counts_as_the_interface": true, "energy_eV": {"r2SCAN": 0.18}, "electron_barrier_shift_eV": {"r2SCAN": -0.16}}, {"relaxed_in": "r2SCAN", "place": "the first atomic layer of C49-TiSi₂", "sort": "in place of Si", "height_over_the_boundary_A": 1.3, "neighbours": "2 Si at 2.44 to 2.45 Å and 3 Ti at 2.49 to 2.64 Å", "replaces_atom": 132, "counts_as_the_interface": true, "energy_eV": {"r2SCAN": 0.41}, "electron_barrier_shift_eV": {"r2SCAN": 0.01}}, {"relaxed_in": "r2SCAN", "place": "the first atomic layer of C49-TiSi₂", "sort": "in place of Si", "height_over_the_boundary_A": 1.4, "neighbours": "2 Si at 2.40 to 2.42 Å and 5 Ti at 2.54 to 2.74 Å", "replaces_atom": 147, "counts_as_the_interface": true, "energy_eV": {"r2SCAN": 0.3}, "electron_barrier_shift_eV": {"r2SCAN": -0.01}}, {"relaxed_in": "r2SCAN", "place": "the interior of C49-TiSi₂", "sort": "in place of Si", "height_over_the_boundary_A": 7.6, "neighbours": "2 Si at 2.37 to 2.39 Å and 6 Ti at 2.54 to 2.67 Å", "replaces_atom": 196, "counts_as_the_interface": false, "energy_eV": {"r2SCAN": 0.93, "HSE06": 0.97}}], "change_in_an_electrons_potential_energy": {"about": "In r²SCAN, with the dopant on that lowest site: the median over the other atoms in slices of 4 Å, against the deep atoms of Si.", "height_over_the_boundary_A": [-30, -26, -21, -17, -14, -10, -6, -2, 2, 7, 10, 13, 17], "eV": [0.0, 0.0, 0.0, 0.0, 0.0, -0.01, -0.02, -0.02, 0.15, 0.16, 0.17, 0.17, 0.17]}, "structures": {"about": "Cartesian positions in Å, both relaxed in r²SCAN. The doped one has the lowest site at the interface, and began from PET-MAD's relaxed structure. Atoms count from 1.", "cell": [[-7.6993, 0.0, 0.0], [1.9248, -10.0016, 0.0], [0.0, 0.0, 61.5552]], "boundary_z": 38.29, "held_atoms": [1, 2, 8, 9, 15, 16, 22, 23, 29, 30, 36, 37, 43, 44, 45, 46, 47, 48, 187, 188, 189, 190, 191, 192, 217, 218, 219, 220, 221, 222], "clean": ["Si -0.001 -6.665 7.995", "Si -5.775 -5.553 8.755", "Si -5.774 -5.554 11.109", "Si -3.849 -4.443 11.895", "Si -3.848 -4.443 14.252", "Si -1.923 -3.332 15.037", "Si -1.922 -3.332 17.394", "Si -1.926 -3.331 7.995", "Si -0.001 -2.219 8.755", "Si 0.000 -2.220 11.109", "Si -5.774 -1.109 11.895", "Si -5.773 -1.109 14.251", "Si -1.923 -10.000 15.037", "Si -1.922 -10.000 17.394", "Si -3.851 -6.665 7.995", "Si -1.926 -5.553 8.755", "Si -1.924 -5.554 11.109", "Si 0.000 -4.443 11.895", "Si 0.002 -4.443 14.251", "Si -5.773 -3.332 15.037", "Si -5.772 -3.332 17.393", "Si -5.775 -3.331 7.995", "Si -3.851 -2.219 8.755", "Si -3.849 -2.220 11.109", "Si -1.924 -1.109 11.896", "Si -1.923 -1.109 14.252", "Si 1.927 -10.000 15.038", "Si 1.928 -10.000 17.395", "Si 1.924 -9.998 7.995", "Si -3.851 -8.887 8.755", "Si -3.849 -8.888 11.109", "Si -1.924 -7.777 11.895", "Si -1.923 -7.777 14.251", "Si 0.002 -6.666 15.036", "Si 0.003 -6.666 17.393", "Si -1.926 -9.999 7.995", "Si -0.001 -8.887 8.755", "Si 0.000 -8.888 11.109", "Si -5.774 -7.777 11.895", "Si -5.773 -7.777 14.251", "Si -3.848 -6.666 15.037", "Si -3.846 -6.667 17.394", "H -0.001 -6.665 6.500", "H -1.926 -3.330 6.500", "H -3.851 -6.664 6.500", "H -5.775 -3.331 6.500", "H 1.924 -9.999 6.500", "H -1.926 -9.999 6.500", "Si 0.003 -2.222 18.180", "Si 0.004 -2.222 20.537", "Si -5.770 -1.111 21.324", "Si -5.769 -1.111 23.682", "Si -1.919 -10.001 24.466", "Si -1.918 -10.001 26.824", "Si 0.006 -8.893 27.618", "Si 0.006 -8.895 29.979", "Si -5.766 -7.783 30.764", "Si 0.003 -8.889 18.179", "Si 0.004 -8.889 20.536", "Si -5.770 -7.778 21.322", "Si -5.769 -7.778 23.679", "Si -3.845 -6.667 24.466", "Si -3.845 -6.666 26.824", "Si -1.918 -5.554 27.604", "Si -1.917 -5.554 29.959", "Si 0.003 -4.439 30.752", "Si -3.847 -2.221 18.179", "Si -3.846 -2.222 20.535", "Si -1.921 -1.110 21.320", "Si -1.921 -1.111 23.676", "Si 1.928 -10.001 24.462", "Si 0.002 0.000 26.818", "Si -3.848 -8.892 27.601", "Si -3.850 -8.894 29.955", "Si -1.931 -7.778 30.735", "Si -3.846 -8.889 18.181", "Si -3.845 -8.889 20.538", "Si -1.920 -7.778 21.325", "Si -1.919 -7.777 23.683", "Si 0.008 -6.668 24.471", "Si 0.010 -6.669 26.831", "Si -5.766 -5.555 27.622", "Si -5.763 -5.555 29.986", "Si -3.830 -4.438 30.761", "Si -5.772 -5.556 18.177", "Si -5.770 -5.556 20.534", "Si -3.846 -4.445 21.318", "Si -3.845 -4.446 23.674", "Si -1.920 -3.335 24.456", "Si -1.918 -3.336 26.809", "Si 0.006 -2.226 27.592", "Si 0.007 -2.228 29.944", "Si -5.767 -1.122 30.720", "Si -1.921 -5.556 18.179", "Si -1.920 -5.556 20.536", "Si 0.005 -4.446 21.322", "Si 0.007 -4.447 23.679", "Si -5.767 -3.336 24.465", "Si -5.764 -3.336 26.822", "Si -3.837 -2.224 27.603", "Si -3.831 -2.224 29.959", "Si -1.905 -1.123 30.758", "Si -5.770 -7.788 33.127", "Si -3.854 -6.652 33.906", "Si -3.903 -6.689 36.279", "Si -1.950 -5.575 37.093", "Si 0.007 -4.444 33.115", "Si -5.755 -3.335 33.877", "Si -5.786 -3.346 36.238", "Si -3.890 -2.171 37.053", "Si -1.944 -7.780 33.085", "Si -0.020 -6.675 33.853", "Si -0.060 -6.722 36.193", "Si -5.875 -5.585 37.029", "Si -3.820 -4.435 33.125", "Si -1.897 -3.330 33.957", "Si -1.914 -3.309 36.369", "Si 0.056 -2.227 37.164", "Si -5.761 -1.123 33.068", "Si -3.840 -0.012 33.831", "Si -1.936 -9.962 36.165", "Si 0.005 -8.922 37.032", "Si -1.889 -1.117 33.121", "Si -7.656 -0.017 33.910", "Si -5.737 -10.000 36.276", "Si -3.818 -8.893 37.139", "Ti -4.142 -3.458 39.735", "Ti -1.058 -4.261 39.444", "Si -1.122 -6.907 39.541", "Si -4.159 -0.917 39.177", "Si -7.187 -0.156 39.555", "Si -5.681 -7.701 39.475", "Ti -3.443 -0.877 41.830", "Ti -0.305 -1.618 41.628", "Si -0.267 -4.184 41.858", "Si -1.468 -8.237 41.564", "Si -4.550 -7.464 41.687", "Si -5.000 -4.961 41.648", "Ti -0.816 -8.171 44.042", "Ti -5.354 -8.921 43.821", "Si -7.282 -1.511 44.077", "Si -0.793 -5.581 43.731", "Si -3.837 -4.792 43.884", "Si -4.284 -2.286 43.886", "Ti -3.200 -8.528 39.697", "Ti -0.054 -9.269 39.560", "Si -1.963 -1.842 39.566", "Si -3.261 -5.883 39.238", "Si -6.224 -5.092 39.356", "Si -6.692 -2.617 39.425", "Ti -2.472 -5.838 41.818", "Ti 0.650 -6.588 41.524", "Si 0.732 -9.174 41.886", "Si -2.423 -3.238 41.534", "Si -5.503 -2.484 41.699", "Si -4.032 -9.973 41.696", "Ti -1.771 -3.172 44.031", "Ti -6.324 -3.931 43.807", "Si -6.328 -6.514 44.047", "Si -1.753 -0.569 43.748", "Si -2.860 -9.793 43.906", "Si -3.324 -7.278 43.886", "Ti -0.106 -5.492 46.222", "Ti -4.654 -6.237 45.981", "Si -4.651 -8.826 46.272", "Si -0.095 -2.902 45.944", "Si -3.111 -2.116 46.107", "Si -1.643 -9.608 46.103", "Ti -7.094 -2.808 48.412", "Ti -3.942 -3.558 48.177", "Si -3.953 -6.146 48.459", "Si -7.087 -0.218 48.140", "Si -0.476 -9.437 48.313", "Si -0.933 -6.926 48.299", "Ti -6.388 -0.124 50.606", "Ti -3.233 -0.875 50.372", "Si -3.256 -3.481 50.661", "Si -4.458 -7.541 50.327", "Si 0.238 -6.755 50.512", "Si -0.220 -4.249 50.505", "Ti -3.743 -7.435 52.744", "Ti -0.620 -8.188 52.558", "Si -2.566 -0.768 52.875", "Si -3.807 -4.862 52.582", "Si -6.751 -4.078 52.733", "Si -7.208 -1.564 52.727", "Ti -3.010 -4.772 55.021", "Ti 0.145 -5.531 54.774", "Si 0.137 -8.117 55.055", "Si -3.002 -2.185 54.740", "Si -6.012 -1.404 54.901", "Si -4.552 -8.899 54.894", "Ti -1.063 -0.485 46.234", "Ti -5.611 -1.239 45.992", "Si -5.621 -3.829 46.265", "Si 0.877 -7.897 45.940", "Si -2.152 -7.116 46.106", "Si -2.609 -4.609 46.092", "Ti -6.131 -7.806 48.413", "Ti -2.978 -8.558 48.180", "Si -4.915 -1.146 48.461", "Si -6.128 -5.220 48.137", "Si -1.442 -4.439 48.309", "Si -1.895 -1.930 48.301", "Ti -5.425 -5.124 50.606", "Ti -2.271 -5.876 50.370", "Si -2.294 -8.483 50.660", "Si -5.421 -2.540 50.328", "Si -0.726 -1.754 50.511", "Si 0.745 -9.249 50.508", "Ti -4.705 -2.434 52.746", "Ti -1.583 -3.188 52.560", "Si -1.603 -5.770 52.873", "Si -2.844 -9.862 52.582", "Si -5.788 -9.079 52.732", "Si -6.245 -6.565 52.726", "Ti -2.047 -9.773 55.021", "Ti -0.817 -0.530 54.774", "Si -0.825 -3.116 55.055", "Si -2.040 -7.186 54.740", "Si -5.050 -6.405 54.901", "Si -5.515 -3.898 54.894"], "doped": ["Si -0.001 -6.665 8.011", "Si -5.775 -5.553 8.770", "Si -5.776 -5.560 11.124", "Si -3.851 -4.449 11.910", "Si -3.852 -4.455 14.266", "Si -1.927 -3.344 15.052", "Si -1.927 -3.350 17.408", "Si -1.926 -3.331 8.011", "Si -0.001 -2.219 8.770", "Si -0.002 -2.226 11.124", "Si -5.776 -1.115 11.910", "Si -5.777 -1.121 14.266", "Si -1.927 -10.012 15.052", "Si -1.928 -10.017 17.408", "Si -3.851 -6.665 8.010", "Si -1.926 -5.553 8.770", "Si -1.926 -5.560 11.124", "Si -0.002 -4.449 11.910", "Si -0.002 -4.455 14.266", "Si -5.777 -3.344 15.051", "Si -5.777 -3.350 17.408", "Si -5.775 -3.331 8.011", "Si -3.851 -2.219 8.770", "Si -3.851 -2.226 11.124", "Si -1.927 -1.116 11.910", "Si -1.927 -1.121 14.266", "Si 1.923 -10.012 15.052", "Si 1.922 -10.017 17.409", "Si 1.924 -9.998 8.010", "Si -3.851 -8.887 8.770", "Si -3.851 -8.893 11.124", "Si -1.927 -7.783 11.910", "Si -1.927 -7.789 14.266", "Si -0.002 -6.678 15.051", "Si -0.003 -6.684 17.407", "Si -1.926 -9.999 8.010", "Si -0.001 -8.887 8.770", "Si -0.001 -8.894 11.124", "Si -5.776 -7.783 11.910", "Si -5.776 -7.789 14.266", "Si -3.852 -6.678 15.051", "Si -3.852 -6.684 17.408", "H -0.001 -6.665 6.516", "H -1.926 -3.330 6.516", "H -3.851 -6.664 6.515", "H -5.775 -3.331 6.516", "H 1.924 -9.999 6.515", "H -1.926 -9.999 6.515", "Si -0.003 -2.240 18.194", "Si -0.003 -2.245 20.551", "Si -5.778 -1.135 21.337", "Si -5.778 -1.140 23.694", "Si -1.928 -10.031 24.478", "Si -1.929 -10.035 26.835", "Si -0.005 -8.928 27.628", "Si -0.006 -8.934 29.988", "Si -5.778 -7.822 30.768", "Si -0.003 -8.907 18.194", "Si -0.004 -8.912 20.550", "Si -5.778 -7.802 21.336", "Si -5.778 -7.807 23.693", "Si -3.855 -6.696 24.479", "Si -3.856 -6.701 26.837", "Si -1.929 -5.589 27.616", "Si -1.930 -5.593 29.971", "Si -0.009 -4.488 30.772", "Si -3.853 -2.240 18.193", "Si -3.854 -2.245 20.549", "Si -1.929 -1.134 21.333", "Si -1.930 -1.140 23.689", "Si 1.919 -10.032 24.476", "Si -0.008 -0.037 26.832", "Si -3.859 -8.928 27.612", "Si -3.863 -8.935 29.966", "Si -1.943 -7.818 30.742", "Si -3.852 -8.907 18.195", "Si -3.852 -8.912 20.552", "Si -1.928 -7.801 21.338", "Si -1.928 -7.806 23.696", "Si -0.002 -6.697 24.483", "Si -0.001 -6.703 26.842", "Si -5.777 -5.590 27.633", "Si -5.775 -5.593 29.995", "Si -3.845 -4.477 30.772", "Si -5.777 -5.574 18.193", "Si -5.778 -5.579 20.549", "Si -3.853 -4.469 21.333", "Si -3.853 -4.474 23.689", "Si -1.929 -3.363 24.473", "Si -1.929 -3.369 26.827", "Si -0.003 -2.263 27.611", "Si -0.002 -2.272 29.966", "Si -5.782 -1.158 30.748", "Si -1.927 -5.574 18.193", "Si -1.927 -5.579 20.550", "Si -0.003 -4.469 21.336", "Si -0.002 -4.475 23.693", "Si -5.776 -3.365 24.478", "Si -5.775 -3.370 26.835", "Si -3.851 -2.257 27.618", "Si -3.848 -2.261 29.975", "Si -1.917 -1.164 30.766", "Si -5.777 -7.827 33.128", "Si -3.867 -6.689 33.919", "Si -3.903 -6.715 36.286", "Si -1.947 -5.646 37.146", "Si -0.006 -4.497 33.137", "Si -5.773 -3.384 33.899", "Si -5.815 -3.394 36.255", "Si -3.888 -2.245 37.082", "Si -1.961 -7.821 33.090", "Si -0.030 -6.739 33.869", "Si -0.066 -6.815 36.215", "Si -5.888 -5.654 37.074", "Si -3.836 -4.476 33.133", "Si -1.911 -3.381 33.969", "Si -1.915 -3.382 36.372", "Si 0.021 -2.271 37.192", "Si -5.779 -1.167 33.101", "Si -3.845 -0.053 33.832", "Si -1.961 -10.032 36.164", "P -0.029 -9.007 36.971", "Si -1.901 -1.169 33.125", "Si -7.683 -0.051 33.920", "Si -5.763 -10.045 36.289", "Si -3.825 -8.907 37.169", "Ti -4.143 -3.448 39.743", "Ti -1.062 -4.249 39.459", "Si -1.142 -6.882 39.543", "Si -4.165 -0.913 39.192", "Si -7.192 -0.138 39.547", "Si -5.673 -7.671 39.481", "Ti -3.435 -0.860 41.834", "Ti -0.307 -1.611 41.624", "Si -0.265 -4.176 41.863", "Si -1.452 -8.243 41.547", "Si -4.549 -7.459 41.694", "Si -4.999 -4.951 41.664", "Ti -0.815 -8.166 44.038", "Ti -5.356 -8.916 43.815", "Si -7.283 -1.505 44.077", "Si -0.792 -5.575 43.732", "Si -3.835 -4.786 43.890", "Si -4.281 -2.278 43.892", "Ti -3.205 -8.522 39.710", "Ti -0.053 -9.253 39.487", "Si -1.973 -1.836 39.570", "Si -3.302 -5.874 39.268", "Si -6.232 -5.079 39.376", "Si -6.691 -2.605 39.443", "Ti -2.468 -5.836 41.815", "Ti 0.653 -6.577 41.527", "Si 0.741 -9.170 41.860", "Si -2.424 -3.229 41.543", "Si -5.500 -2.472 41.708", "Si -4.032 -9.963 41.695", "Ti -1.771 -3.165 44.034", "Ti -6.321 -3.923 43.809", "Si -6.327 -6.508 44.047", "Si -1.748 -0.559 43.743", "Si -2.860 -9.787 43.905", "Si -3.319 -7.275 43.886", "Ti -0.105 -5.488 46.223", "Ti -4.652 -6.234 45.980", "Si -4.650 -8.822 46.269", "Si -0.092 -2.896 45.945", "Si -3.109 -2.111 46.108", "Si -1.641 -9.603 46.101", "Ti -7.093 -2.805 48.413", "Ti -3.941 -3.555 48.178", "Si -3.952 -6.144 48.458", "Si -7.086 -0.215 48.138", "Si -0.475 -9.435 48.312", "Si -0.932 -6.922 48.298", "Ti -6.387 -0.122 50.606", "Ti -3.232 -0.873 50.371", "Si -3.255 -3.479 50.661", "Si -4.457 -7.539 50.326", "Si 0.239 -6.754 50.512", "Si -0.219 -4.247 50.506", "Ti -3.743 -7.433 52.744", "Ti -0.620 -8.187 52.557", "Si -2.565 -0.767 52.875", "Si -3.807 -4.861 52.582", "Si -6.750 -4.078 52.733", "Si -7.207 -1.563 52.727", "Ti -3.010 -4.772 55.021", "Ti 0.145 -5.531 54.774", "Si 0.137 -8.117 55.055", "Si -3.002 -2.185 54.740", "Si -6.012 -1.404 54.901", "Si -4.552 -8.899 54.894", "Ti -1.063 -0.481 46.232", "Ti -5.611 -1.234 45.991", "Si -5.619 -3.825 46.266", "Si 0.878 -7.893 45.938", "Si -2.148 -7.112 46.105", "Si -2.607 -4.605 46.095", "Ti -6.130 -7.803 48.411", "Ti -2.977 -8.556 48.179", "Si -4.915 -1.143 48.461", "Si -6.126 -5.216 48.138", "Si -1.440 -4.436 48.310", "Si -1.894 -1.926 48.302", "Ti -5.424 -5.123 50.606", "Ti -2.270 -5.875 50.370", "Si -2.294 -8.481 50.660", "Si -5.419 -2.538 50.328", "Si -0.724 -1.752 50.511", "Si 0.746 -9.247 50.507", "Ti -4.705 -2.433 52.746", "Ti -1.583 -3.187 52.560", "Si -1.603 -5.769 52.874", "Si -2.844 -9.862 52.582", "Si -5.787 -9.078 52.732", "Si -6.244 -6.565 52.726", "Ti -2.047 -9.773 55.021", "Ti -0.817 -0.530 54.774", "Si -0.825 -3.116 55.055", "Si -2.040 -7.186 54.740", "Si -5.050 -6.405 54.901", "Si -5.515 -3.898 54.894"]}, "notes_on_the_results": {"warnings": ["In r²SCAN a site about halfway to the interior of Si differs from the like site there by −0.22 eV, so that reference depends on its depth or its neighbours."]}, "run_times": ["r²SCAN relaxation in our DFT code, 27 runs (222 to 223 atoms): 244 to 635 s each on 16 vCPUs (AMD EPYC).", "search of the dopant's sites with the learned potential PET-MAD (222 atoms): 761 s on 16 vCPUs (Intel Xeon).", "r²SCAN single point in our DFT code, 23 runs (2 to 222 atoms): 3 to 937 s each on 16 vCPUs (AMD EPYC, Intel Xeon).", "HSE06 single point in our DFT code, 5 runs (222 atoms): 577 to 1,019 s each on 60 vCPUs (Intel Xeon).", "HSE06 single point in our DFT code, 5 runs (222 atoms): 317 to 420 s each on 32 vCPUs (AMD EPYC).", "r²SCAN relaxation in our DFT code, 4 runs (444 atoms): 441 to 708 s each on 32 vCPUs (AMD EPYC).", "r²SCAN single point in our DFT code, 4 runs (444 atoms): 325 to 690 s each on 32 vCPUs (AMD EPYC).", "r²SCAN band edges of a bulk crystal in our DFT code, 2 runs (2 atoms): 5 s each on 16 vCPUs (AMD EPYC).", "HSE06 band edges of a bulk crystal in our DFT code (2 atoms): 7 s on 16 vCPUs (AMD EPYC)."]}